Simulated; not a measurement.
{"formula": "Y3NbO7", "space_group": "P-1", "property": "surface energy and band edges", "of": {"face": "(-1 1 2)", "termination": "O, with O at 0.22 Å and O at 0.30 Å beneath it as cut"}, "method": {"name": "r²SCAN on a slab, with HSE06 for the band edges that are marked so", "program": "dft", "known_error": "In our tests on ten faces, ionisation energies were on average 0.4 eV off in HSE06 and 0.8 in r²SCAN, and up to 1.1 and 1.7 too low (MgO), and seven faces' affinities 0.3 and 0.4 eV off on average, and up to 0.9 and 1.2; the surface energy is untested."}, "notes": ["The band edges are the crystal's own, and leave out the face's states in the gap.", "The cut breaks 12.6 Y–O (2.27 to 2.58 Å) and 2.1 Nb–O (1.96 Å) bonds per nm², for the two new faces together.", "The slab is bare and stoichiometric. A learned potential (PET-OMat) chose its cut and starting positions, from which r²SCAN relaxed it, with its middle held. A reconstruction may have been missed.", "The remaining notes are on the crystal's structure and ground state.", "In a wide-gap oxide of Ti, V, Nb, Ta, Mo or W, the gap in r²SCAN is typically 0 to 15% below the measured edge of absorption, by our tests."], "caution": "Some of these results are doubtful; see the notes after them.", "values": {"surface_energy_J_per_m2": 0.87, "ionisation_energy_eV": 6.65, "electron_affinity_eV": 3.24, "ionisation_energy_hse06_eV": 7.4, "electron_affinity_hse06_eV": 2.94, "gap_at_face_eV": 3.14, "filled_surface_states_above_valence_top_eV": 0.27, "tensile_surface_stress_averaged_over_directions_N_per_m": 3.0, "outer_atoms_move_out_from_slab_middle_A": {"O": -0.13}}, "structure": {"cell": {"a": 6.328, "b": 6.446, "c": 7.542, "alpha": 73.21, "beta": 89.73, "gamma": 82.41}, "sites": [["Y", "2i", 0.2639, 0.4577, 0.3912], ["Y", "2i", 0.2634, 0.4631, 0.8838], ["Y", "2i", 0.4546, 0.993, 0.2499], ["Nb", "1a", 0, 0, 0], ["Nb", "1b", 0, 0, 0.5], ["O", "2i", 0.0745, 0.6672, 0.6053], ["O", "2i", 0.0785, 0.6774, 0.0528], ["O", "2i", 0.0877, 0.9574, 0.2617], ["O", "2i", 0.2904, 0.0683, 0.5174], ["O", "2i", 0.2914, 0.0711, 0.9494], ["O", "2i", 0.4427, 0.3476, 0.1649], ["O", "2i", 0.4602, 0.3608, 0.6594]], "relaxed_in": "r²SCAN", "starting_structure": "a guess, made by putting other elements into another crystal's structure, and relaxing or resizing it with learned potentials", "slab": {"atoms": 132, "thickness_A": 18.4, "surface_cell": {"a": 9.61, "b": 10.0, "gamma": 82.4}}}, "ground_state": {"method": "r²SCAN", "program": "dft", "energy_above_hull_meV_per_atom": 7, "magnetic_order": "none"}, "notes_on_the_results": {"notes": ["Relaxing moves O atoms by up to 1.5 Å, so the values are of a face that has rearranged, and may no longer end as it was cut."]}, "run_times": {"this_property": ["The learned potential PET-OMat, first guess at the structure, which DFT may not use (22 atoms): 15 s on 4 vCPUs (AMD EPYC).", "The learned potential PET-OMat, screening and relaxations of candidate slabs, 4 runs: from 2.0 min (at most 128 atoms, 1 face) to 7.8 min (at most 128 atoms, 15 faces) on 16 vCPUs, summing to 18 min.", "r²SCAN relaxation in a fixed cell, 6 runs (cell with vacuum): from 51 s (88 atoms, 6 k-points, 7 steps) to 2.0 min (132 atoms, 6 k-points, 9 steps) on 16 vCPUs (AMD EPYC), summing to 8.5 min.", "r²SCAN single point, 12 runs: from 10 s (22 atoms, 48 k-points) to 87 s (132 atoms, 8 k-points, cell with vacuum) on 16 vCPUs (AMD EPYC), summing to 6.9 min.", "r²SCAN single point with band energies, 3 runs (132 atoms, cell with vacuum): from 2.1 min (6 k-points, bands at 14 k-points) to 2.7 min (8 k-points, bands at 17 k-points) on 16 vCPUs (AMD EPYC), summing to 7.3 min.", "r²SCAN single point with band energies, 2 runs (22 atoms, bands at 1 k-point): 14 s (18 k-points) and 20 s (32 k-points) on 4 vCPUs (AMD EPYC).", "HSE06 single point with band energies (22 atoms, 18 k-points, bands at 3 k-points): 25 s on 16 vCPUs (AMD EPYC).", "HSE06 single point, 3 runs (88 atoms, cell with vacuum): from 12 min (2 k-points) to 2.3 h (4 k-points) on 32 vCPUs (AMD EPYC), summing to 2.7 h.", "Together these used 96 vCPU-hours.", "These runs were for 3 cuts of its faces together."]}}